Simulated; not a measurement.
{"material": "P4/mmm BaNb₇O₉(001) on Fm-3m Ni(111)", "family": "joints between two conductors", "design": {"substrate": "Ni", "film": "BaNb7O9", "fit": 1}, "method": "One abrupt interface between two stoichiometric slabs in vacuum, at 0 K, with the film strained to the substrate. Indices are on the axes of each space group's standard setting. Each crystal was relaxed beforehand in r²SCAN+rVV10 in VASP. The learned potential PET-MAD ranked its faces and endings, and with D3 chose the arrangement, and but for magnetic metals and some other magnets set the film's thinning and inner displacements and each slab's far face, which DFT holds as they are. r²SCAN+rVV10 in our DFT code (PAW, 480 eV, dipole correction) relaxed up to 6 Å on each side of the interface, and the same atoms of each slab alone, for up to three pairs of endings. The values are those of the pair with the highest work of separation less the cost of its two cuts, which is the potential's less what the bare slabs gain in DFT.", "check_against_measurements": {"summary": "The works were compared with published values for 30 pairs. The 6 pairs of solid elements, whose values rest on estimated surface energies, were 0.27 J/m² off (root mean square), but the 24 of a metal on a carbide, nitride or boride, mostly measured as liquid drops and then raised by 28% (the median by which the solid metals' calculated surface energies exceed their liquids' measured surface tensions), were 1.3 J/m² too high on average, and their differences hardly beat predicting none (1.15 against 1.26 J/m²). The work functions of 41 faces, nearly all of elements, were 0.31 eV off, and 0.11 eV too low on average. Works between other compounds, and the distance, are unchecked. About a fifth of the library was added after this comparison: most of its magnets, ordered alloys and semimetals, every crystal of over 24 atoms, and those with Pr, Nd or a noble gas.", "properties": {"work of separation": {"bar": "missed, with an error in a change of 1.18 J/m², against a bar of 0.45 and 1.44 for predicting no change", "least_change_taken_as_resolved": "1.45 J/m²"}, "contact potential": {"bar": "missed, with an error in a change of 0.41 eV, against a bar of 0.30 and 0.82 for predicting no change", "least_change_taken_as_resolved": "0.45 eV"}}}, "warnings": ["Nothing tests how far the two crystals would react in time, or whether this interface could be grown. Other faces, endings or oxygen contents can give very different values."], "substrate": {"formula": "Ni", "space_group": "Fm-3m", "lattice_lengths_A": [3.469, 3.469, 3.469], "face": "(111)", "cells_in_the_ending": 1, "outer_planes_before_relaxing": "Ni, Ni at 2.0 Å", "bare_work_function_eV": 4.97}, "film": {"formula": "BaNb7O9", "space_group": "P4/mmm", "lattice_lengths_A": [4.191, 4.191, 12.408], "face": "(001)", "cells_in_the_ending": 1, "outer_planes_before_relaxing": "NbO₂, Nb₂O at 2.1 Å", "on_the_relaxed_bare_face": "each element's outermost atom lies at a depth of 0.0 Å for O, 0.1 Å for Nb and 10.3 Å for Ba", "note": "The lattice lengths are the unstrained crystal's, and the bare levels the strained film's.", "bare_work_function_eV": 2.97}, "fit": "3 cells of BaNb₇O₉(001) on 10 of Ni(111), with [100] along [1-21], in 52.1 Å² and 111 atoms; the film is strained by +1.4% and −2.5% in the plane and +0.5% along its normal", "values": {"work_of_separation_J_per_m2": 1.6, "shortest_distance_across_A": 2.42, "contact_potential_eV": -2.0}, "standard_errors": {}, "definitions": {"work_of_separation_J_per_m2": "The energy to part the interface into two relaxed slabs, with the film still strained.", "shortest_distance_across_A": "The shortest distance between an atom of the substrate and one of the film.", "contact_potential_eV": "The film's work function less the substrate's, on the bare faces that join."}, "search": ["the learned potential PET-MAD, with D3's dispersion, relaxed 32 placings of 2 pairs of endings, and has a work of separation of 1.90 J/m² for this one", "BaNb₇O₉ ends, before relaxing and in one cell of its face, in NbO₂, Nb₂O at 2.1 Å", "in the search, ferromagnetic Ni kept its bulk's structure throughout"], "other_endings": ["in the same DFT with BaNb₇O₉ ending in BaO, NbO₂ at 2.0 Å, which ranks 0.39 J/m² behind: contact potential −3.82 eV and work of separation 1.21 J/m², with a bare work function of 1.15 eV for BaNb₇O₉ and Ba–Ni nearest across (its joined cell's furthest atom, of Ba, moved 0.13 Å)"], "bonding": "shortest distance across 2.42 Å (Nb–Ni, the film's atom first); contacts within 1.17 times their covalent radii and 0.7 Å of both atoms' shortest: Nb–Ni 21.1 per nm² at 2.42–3.18 Å", "structure": {"cell_A": [[0.0, 4.249, 0.0], [-12.265, 0.0, 0.0], [0.0, 0.0, 36.0]], "symbols": "Ni Ni Ni Ni Ni Ni Ni Ni Ni Ni Ni Ni Ni Ni Ni Ni Ni Ni Ni Ni Ni Ni Ni Ni Ni Ni Ni Ni Ni Ni Ni Ni Ni Ni Ni Ni Ni Ni Ni Ni Ni Ni Ni Ni Ni Ni Ni Ni Ni Ni Ni Ni Ni Ni Ni Ni Ni Ni Ni Ni Ba O O O Nb Nb Nb O Nb O O O Nb Nb Nb O O Ba O O O Nb Nb Nb O Nb O O O Nb Nb Nb O O Ba O O O Nb Nb Nb O Nb O O O Nb Nb Nb O O", "substrate_atoms": 60, "positions_from_the_learned_potential_A": [[-8.59, 0.71, 6.52], [-9.81, 1.42, 8.53], [-9.81, 0.0, 10.53], [-8.59, 0.71, 12.53], [-9.81, 1.42, 14.54], [-9.81, 0.0, 16.54], [-9.81, 2.83, 6.52], [-11.04, 3.54, 8.53], [-11.04, 2.12, 10.53], [-9.81, 2.83, 12.53], [-11.04, 3.54, 14.54], [-11.04, 2.12, 16.54], [-6.13, 0.71, 6.52], [-7.36, 1.42, 8.53], [-7.36, 0.0, 10.53], [-6.13, 0.71, 12.53], [-7.36, 1.42, 14.54], [-7.36, 0.0, 16.54], [-7.36, 2.83, 6.52], [-8.59, 3.54, 8.53], [-8.59, 2.12, 10.53], [-7.36, 2.83, 12.53], [-8.59, 3.54, 14.54], [-8.59, 2.12, 16.54], [-3.68, 0.71, 6.52], [-4.91, 1.42, 8.53], [-4.91, 0.0, 10.53], [-3.68, 0.71, 12.53], [-4.91, 1.42, 14.54], [-4.91, 0.0, 16.54], [-4.91, 2.83, 6.52], [-6.13, 3.54, 8.53], [-6.13, 2.12, 10.53], [-4.91, 2.83, 12.53], [-6.13, 3.54, 14.54], [-6.13, 2.12, 16.54], [-1.23, 0.71, 6.52], [-2.45, 1.42, 8.53], [-2.45, 0.0, 10.53], [-1.23, 0.71, 12.53], [-2.45, 1.42, 14.54], [-2.45, 0.0, 16.54], [-2.45, 2.83, 6.52], [-3.68, 3.54, 8.53], [-3.68, 2.12, 10.53], [-2.45, 2.83, 12.53], [-3.68, 3.54, 14.54], [-3.68, 2.12, 16.54], [-11.04, 0.71, 6.52], [0.0, 1.42, 8.53], [0.0, 0.0, 10.53], [-11.04, 0.71, 12.53], [0.0, 1.42, 14.54], [0.0, 0.0, 16.54], [-0.0, 2.83, 6.52], [-1.23, 3.54, 8.53], [-1.23, 2.12, 10.53], [0.0, 2.83, 12.53], [-1.23, 3.54, 14.54], [-1.23, 2.12, 16.54], [-0.83, 3.24, 29.38], [-11.06, 1.11, 29.48], [-11.05, 3.23, 27.53], [-0.83, 1.11, 27.53], [-11.05, 1.11, 27.42], [-11.05, 3.22, 25.42], [-0.83, 1.11, 25.42], [-0.83, 3.23, 25.33], [-11.05, 1.11, 23.18], [-11.05, 3.23, 23.3], [-0.83, 1.11, 23.29], [-0.83, 3.24, 21.19], [-11.06, 3.23, 21.12], [-0.83, 1.11, 21.13], [-11.06, 1.07, 18.66], [-11.06, 3.21, 19.15], [-0.84, 1.12, 19.14], [-9.01, 3.24, 29.38], [-6.97, 1.11, 29.48], [-6.96, 3.23, 27.53], [-9.01, 1.11, 27.53], [-6.96, 1.11, 27.42], [-6.96, 3.22, 25.42], [-9.0, 1.11, 25.42], [-9.01, 3.23, 25.33], [-6.96, 1.11, 23.18], [-6.97, 3.23, 23.3], [-9.01, 1.11, 23.29], [-9.01, 3.24, 21.19], [-6.97, 3.23, 21.12], [-9.0, 1.11, 21.13], [-6.98, 1.12, 18.66], [-6.98, 3.25, 19.14], [-9.02, 1.11, 19.14], [-4.92, 3.24, 29.38], [-2.88, 1.11, 29.48], [-2.87, 3.23, 27.53], [-4.92, 1.11, 27.53], [-2.88, 1.11, 27.42], [-2.87, 3.22, 25.42], [-4.91, 1.11, 25.42], [-4.92, 3.23, 25.33], [-2.88, 1.11, 23.18], [-2.88, 3.23, 23.3], [-4.92, 1.11, 23.29], [-4.92, 3.23, 21.19], [-2.88, 3.23, 21.12], [-4.92, 1.1, 21.12], [-2.88, 1.12, 18.65], [-2.88, 3.25, 19.14], [-4.93, 1.08, 19.13]], "relaxed_positions_A": [[-8.59, 0.71, 6.52], [-9.81, 1.42, 8.53], [-9.81, 0.0, 10.53], [-8.58, 0.7, 12.53], [-9.81, 1.41, 14.51], [-9.83, 0.0, 16.52], [-9.81, 2.83, 6.52], [-11.04, 3.54, 8.53], [-11.04, 2.12, 10.53], [-9.81, 2.83, 12.53], [-11.04, 3.55, 14.51], [-11.04, 2.12, 16.5], [-6.13, 0.71, 6.52], [-7.36, 1.42, 8.53], [-7.36, 0.0, 10.53], [-6.13, 0.71, 12.52], [-7.36, 1.42, 14.51], [-7.37, -0.0, 16.5], [-7.36, 2.83, 6.52], [-8.59, 3.54, 8.53], [-8.59, 2.12, 10.53], [-7.35, 2.83, 12.53], [-8.59, 3.53, 14.52], [-8.57, 2.12, 16.54], [-3.68, 0.71, 6.52], [-4.91, 1.42, 8.53], [-4.91, 0.0, 10.53], [-3.68, 0.71, 12.52], [-4.91, 1.41, 14.51], [-4.9, 0.01, 16.54], [-4.91, 2.83, 6.52], [-6.13, 3.54, 8.53], [-6.13, 2.12, 10.53], [-4.91, 2.83, 12.53], [-6.13, 3.55, 14.52], [-6.13, 2.12, 16.5], [-1.23, 0.71, 6.52], [-2.45, 1.42, 8.53], [-2.45, 0.0, 10.53], [-1.23, 0.7, 12.53], [-2.45, 1.42, 14.51], [-2.45, -0.0, 16.5], [-2.45, 2.83, 6.52], [-3.68, 3.54, 8.53], [-3.68, 2.12, 10.53], [-2.46, 2.83, 12.53], [-3.69, 3.55, 14.52], [-3.68, 2.12, 16.5], [-11.04, 0.71, 6.52], [0.0, 1.42, 8.53], [0.0, 0.0, 10.53], [-11.04, 0.71, 12.52], [-0.0, 1.41, 14.51], [0.02, -0.0, 16.52], [0.0, 2.83, 6.52], [-1.23, 3.54, 8.53], [-1.23, 2.12, 10.53], [0.0, 2.83, 12.53], [-1.22, 3.53, 14.52], [-1.24, 2.12, 16.54], [-0.83, 3.24, 29.4], [-11.06, 1.12, 29.5], [-11.06, 3.24, 27.55], [-0.84, 1.11, 27.55], [-11.06, 1.11, 27.44], [-11.06, 3.23, 25.44], [-0.83, 1.11, 25.44], [-0.84, 3.24, 25.35], [-11.06, 1.11, 23.21], [-11.06, 3.23, 23.31], [-0.83, 1.11, 23.32], [-0.83, 3.24, 21.19], [-11.06, 3.23, 21.13], [-0.83, 1.11, 21.16], [-11.06, 1.07, 18.68], [-11.06, 3.23, 19.18], [-0.84, 1.12, 19.18], [-9.01, 3.24, 29.4], [-6.97, 1.12, 29.5], [-6.97, 3.24, 27.55], [-9.01, 1.11, 27.55], [-6.97, 1.11, 27.44], [-6.97, 3.23, 25.44], [-9.01, 1.11, 25.44], [-9.01, 3.24, 25.35], [-6.97, 1.11, 23.21], [-6.97, 3.23, 23.31], [-9.01, 1.11, 23.32], [-9.01, 3.24, 21.18], [-6.97, 3.23, 21.13], [-9.01, 1.11, 21.16], [-6.97, 1.12, 18.68], [-6.97, 3.23, 19.17], [-9.01, 1.12, 19.18], [-4.92, 3.24, 29.4], [-2.89, 1.12, 29.5], [-2.88, 3.24, 27.55], [-4.92, 1.11, 27.55], [-2.88, 1.11, 27.44], [-2.88, 3.23, 25.44], [-4.92, 1.11, 25.44], [-4.93, 3.24, 25.35], [-2.88, 1.11, 23.21], [-2.88, 3.23, 23.31], [-4.92, 1.1, 23.32], [-4.92, 3.23, 21.18], [-2.88, 3.23, 21.13], [-4.92, 1.1, 21.16], [-2.88, 1.12, 18.68], [-2.87, 3.23, 19.17], [-4.92, 1.08, 19.18]], "largest_force_eV_per_A": 0.056}, "run_times": ["structure search with the learned potential PET-MAD and D3 (111 atoms): 189 s on 16 vCPUs (AMD EPYC).", "r²SCAN+rVV10 relaxation of a slab in our DFT code, 5 runs (51 to 111 atoms): 46 to 2,072 s each on 16 vCPUs (AMD EPYC).", "r²SCAN+rVV10 single point of a slab in our DFT code, 2 runs (111 atoms): 515 to 792 s each on 60 vCPUs (AMD EPYC, Intel Xeon).", "r²SCAN+rVV10 single point of a slab in our DFT code, 3 runs (51 to 60 atoms): 36 to 68 s each on 16 vCPUs (AMD EPYC)."]}